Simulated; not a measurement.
{"formula": "AgVO2(SeO3)", "space_group": "Pbcm", "property": "band gap under pressure", "method": {"name": "r²SCAN, from cells of slightly less and more volume with the shape and atoms relaxed, at 0 K", "program": "dft", "known_error": "In our tests of r²SCAN on nine mostly stiff crystals without moments, the gap's dE/d ln V was on average 1.0 eV from the measured one and its dE/dP 7 meV per GPa, though a soft crystal's error per GPa can be many times that."}, "notes": ["The remaining notes are on the crystal's structure and ground state.", "r²SCAN puts Cu's and Ag's filled d levels too high, so such a compound's gap is typically 0.8 to 1.5 eV too narrow, and can close."], "caution": "Some of these results are doubtful; see the notes after them.", "values": {"gap_slope_with_pressure_meV_per_GPa": -90.4, "gap_slope_with_log_volume_eV": 3.88, "least_direct_gap_slope_with_log_volume_eV": 3.89, "hydrostatic_bulk_modulus_GPa": 42.9}, "structure": {"cell": {"a": 4.145, "b": 20.187, "c": 5.22}, "sites": [["Ag", "4d", 0.1274, 0.0171, 0.25], ["V", "4d", 0.0517, 0.6927, 0.25], ["Se", "4d", 0.3077, 0.3791, 0.25], ["O", "4c", 0.0403, 0.25, 0], ["O", "4d", 0.3882, 0.4607, 0.25], ["O", "4d", 0.4358, 0.6876, 0.25], ["O", "8e", 0.0384, 0.1196, 0.0046]], "relaxed_in": "r²SCAN", "starting_structure": "a calculated one from the Materials Project"}, "ground_state": {"method": "r²SCAN", "program": "dft", "energy_above_hull_meV_per_atom": 0, "band_gap_eV": 0.75, "magnetic_order": "none"}, "notes_on_the_results": {"notes": ["With 2% less and more volume (steps of 0.02 in ln V), and the shape and atoms relaxed, the pressure changes by +0.94 and −0.78 GPa, which is a bulk modulus of 42.9 GPa. Each 1% of volume changes a by 0.99%, b by −0.03% and c by 0.03%.", "The r²SCAN gap changes by −75 meV when squeezed and by +80 meV when stretched, so dE/d ln V is 3.88 eV and dE/dP is −90.4 meV per GPa.", "The gap stays direct, so the least direct gap has nearly the same slope.", "Its elastic constants didn't settle whether the structure is mechanically stable, and these results are for it with its symmetry kept."]}, "run_times": {"this_property": ["r²SCAN relaxation in a fixed cell, 8 runs (32 atoms, 96 k-points): from 32 s (4 steps) to 61 s (6 steps) on 16 vCPUs (AMD EPYC), summing to 5.9 min.", "r²SCAN single point with band energies, 3 runs (32 atoms, 48 k-points, bands at 38 k-points): 17 to 22 s each on 16 vCPUs (AMD EPYC), summing to 56 s.", "Together these used 1.8 vCPU-hours."]}}